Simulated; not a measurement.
{"formula": "CuInGeS4", "space_group": "I-4", "property": "vacancy", "of": {"defect": "S vacancy", "charge": 0}, "method": {"name": "r²SCAN supercell, relaxed in a fixed cell", "program": "dft", "known_error": "In 25 pure metals the vacancy's energy was 0.3 eV from the measured one on average and up to 1.1 eV off, and five vacancies other than O's in compounds with a gap were 0.2 to 1.1 eV too low; no alloy or metallic compound was checked, and of magnetic compounds only two oxides, whose O vacancies were 0.3 and 0.9 eV too high."}, "notes": ["It is in a supercell of 63 atoms that repeats every 10.1 Å.", "In the compound the chemical potential of S is at most its element's, and wherever it is lower, the vacancy costs less by as much.", "Only the neutral defect was calculated, though in a crystal with a gap a charged one may cost less.", "The remaining notes are on the crystal's structure and ground state.", "r²SCAN puts Cu's and Ag's filled d levels too high, so such a compound's gap is typically 0.6 to 1.1 eV too narrow, and can close."], "structure": {"cell": {"a": 5.573, "c": 10.092}, "sites": [["Cu", "2a", 0, 0, 0], ["In", "2b", 0, 0, 0.5], ["Ge", "2c", 0, 0.5, 0.25], ["S", "8g", 0.2264, 0.2444, 0.1342]], "relaxed_in": "r²SCAN", "starting_structure": "a calculated one from the Materials Project"}, "values": {"formation_energy_with_its_atom_put_in_its_element_eV": 1.83, "the_same_with_no_atom_moved_eV": 2.83, "element_as": "orthorhombic S₈ (space group Fddd)", "change_of_net_moment_muB": 0.0}, "ground_state": {"method": "r²SCAN", "program": "dft", "energy_above_hull_meV_per_atom": 0, "magnetic_order": "none"}, "notes_on_the_results": {"notes": ["Relaxing moves the nearest atoms: 1 Ge by 0.26 Å inwards; 1 Cu by 0.60 Å outwards; 1 In by 0.42 Å inwards. The distances that shorten by 0.4 Å or more, to under 3.6 Å, are 1 Ge–In from 3.76 to 2.85 Å and 1 Cu–In from 3.94 to 3.51 Å.", "The crystal's gap in r²SCAN is 1.56 eV, and the vacancy leaves no level deep in it, and no free electrons or holes. Its filled levels lie in the valence band or near it, so any electrons that it frees lie that low, which doesn't rule out a deep donor.", "A learned potential (PET-OMat) gave DFT its first guess, and found no other low minimum by pushing the atoms around this vacancy. From the undistorted crystal, DFT reached the same energy."]}, "run_times": {"this_property": ["The learned potential PET-OMat, relaxations of a supercell with a vacancy (62 atoms, 1 defect position): 38 s on 16 vCPUs (AMD EPYC).", "r²SCAN relaxation in a fixed cell, 3 runs (4 k-points): from 21 s (63 atoms, 5 steps) to 30 s (62 atoms, 9 steps) on 16 vCPUs (AMD EPYC), summing to 74 s.", "r²SCAN single point, 6 runs (62 atoms): from 13 s (4 k-points) to 63 s (3×3×3 k-mesh) on 16 vCPUs (AMD EPYC), summing to 3.0 min.", "r²SCAN single point, 2 runs (7 atoms): 6 s (36 k-points) and 11 s (243 k-points) on 4 vCPUs (AMD EPYC).", "Together these used 80 vCPU-minutes.", "Its runs, timed or not, include those on the perfect crystal, but not any shared ones behind its element's energy."]}}